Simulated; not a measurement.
{"formula": "K3Li2CdF9", "space_group": "P-3m1", "property": "magnetic ground state among collinear orders", "method": {"name": "r²SCAN", "program": "dft", "known_error": "On oxides and halides that come out as metals without a U in our tests, it told rightly whether a magnet has a net moment or is an antiferromagnet in 25 of 44, and gave moments to 32 of 38 that have no magnetic order. Its competing phases and elements may have used any of our builds. Put on one zero, their energies agreed within 0.13 meV per atom in nine of ten, but about one magnetic run in fifty ended in another state."}, "notes": ["The moments are spins alone, and a site's is that within a sphere whose radius is about 0.4 of its atom's shortest bond.", "A label such as F1 counts that element's sites, in the structure's order.", "Without a U, r²SCAN can turn an insulating oxide or halide with moments into a metal.", "r²SCAN can give a metal moments that are too large, or that the real one lacks, and can choose the wrong order."], "caution": "Some of these results are doubtful; see the notes after them.", "structure": {"cell": {"a": 5.725, "c": 7.11}, "sites": [["K", "1a", 0, 0, 0], ["K", "2d", "1/3", "2/3", 0.3087], ["Li", "2d", "1/3", "2/3", 0.8622], ["Cd", "1b", 0, 0, 0.5], ["F", "3e", 0.5, 0, 0], ["F", "6i", 0.17, 0.83, 0.6715]], "relaxed_in": "r²SCAN", "starting_structure": "a calculated one from the Alexandria database"}, "values": {"magnetic_order": "ferromagnetic", "kind_of_order_is_decided_in_this_method": false, "net_moment_μB_per_formula_unit": 2.0, "magnetisation_T": 0.12, "site_moments_μB": {"Cd": 0.29, "F1": 0.18, "F2": 0.2}, "spin_polarisation_at_fermi_level_percent": -100, "whole_band_gap_of_the_insulating_spin_eV": 7.18, "list_of_orders": [{"order": "parallel spins", "energy_meV_per_magnetic_atom": 0}, {"order": "spins opposed in 1/3 of the Cd–Cd pairs at 5.73 Å and none at 7.11 Å", "energy_meV_per_magnetic_atom": 31}, {"order": "spins opposed in 2/3 of the Cd–Cd pairs at 5.73 Å and all at 7.11 Å", "energy_meV_per_magnetic_atom": 53}, {"order": "spins opposed in 2/3 of the Cd–Cd pairs at 5.73 Å and none at 7.11 Å", "energy_meV_per_magnetic_atom": 53}]}, "ground_state": {"method": "r²SCAN", "program": "dft", "energy_above_hull_meV_per_atom": 43}, "notes_on_the_results": {"notes": ["By their coarse meshes of k-points, the list's energies can be several meV off.", "The polarisation is averaged over about 0.1 eV, and is negative since it favours the minority spin.", "The magnetic order is undecided, since the lowest states are too close to rank with confidence. One of them has a net moment of 0.2 μB per formula unit, and the values are for another.", "This is the lowest state found from eight collinear starts. The list's distances and energies, per Cd, are from rougher runs with fewer k-points, on the structure relaxed from parallel spins. With the two compared states relaxed and with the full k-points, the best other state lies 0.8 meV per Cd higher. The best other state turns over less often than the simplest orders do, as with two layers up and two down, or unevenly, as with one spin in four. Against parallel spins, the lowest of the simplest lies at +34 meV per Cd with the full k-points. The list leaves out further states, from +58 up.", "The best other state, which lay at +31 meV per Cd in the rougher runs, has relaxed into a structure that differs from the ground state's by a strain of up to 1.4% and shifts of up to 0.16 Å. A start with parallel spins that is relaxed from there reaches no clearly lower form.", "The Cd ions lie on a symmetry axis and, by a rough count from the net moment, may have their d level partly filled. Uniform strains that split it led to no clearly lower state, but no run started from a Jahn–Teller distortion that alternates from ion to ion. So r²SCAN could have missed a gap that needs such a distortion, or an order of the orbitals or charges.", "The ground state's Fermi level lies about 0.3 eV below a gap of about 6.5 eV, with 2 holes between them for every 15 atoms. It is a half-metal, with its gap in the majority spin."]}}